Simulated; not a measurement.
{"formula": "Tl2Sr3Cl8", "space_group": "C2/m", "property": "refractive index and optical absorption", "method": {"name": "r²SCAN+rVV10 by independent particles, moved to HSE06's gap, without excitons, local fields, phonons or spin–orbit coupling", "program": "dft", "known_error": "In our tests on 54 crystals with direct gaps over 1.2 eV, it missed the refractive index measured below the gap by 3% on average, while Abbe numbers were about a quarter too high, and absorption near the edge was often only half the measured."}, "notes": ["If p, d or f levels of Tl form a band edge, spin–orbit coupling mixes them, which can shrink the spread between polarisations.", "The onsets share the error of HSE06's gap. In our tests on ten halides of Tl or Pb, HSE06 without spin–orbit coupling missed the measured gap by 0.3 eV on average, either way.", "In our tests on five halides of Tl or Pb, HSE06's gap with the coupling was 0.4 to 1.0 eV narrower than the measured one.", "Coordinates of k are in the reciprocal axes of the conventional cell.", "The remaining notes are on the crystal's structure and ground state.", "Without spin–orbit coupling, the gap in r²SCAN+rVV10 of a halide of Tl or Pb is typically about 10% too narrow.", "With spin–orbit coupling a gap in r²SCAN+rVV10 is usually too narrow, so it needn't be nearer the real one than the gap without."], "caution": "Some of these results are doubtful; see the notes after them.", "structure": {"cell": {"a": 15.133, "b": 8.696, "c": 7.401, "beta": 110.43}, "sites": [["Tl", "4i", 0.2757, 0, 0.8445], ["Sr", "2a", 0, 0, 0], ["Sr", "4h", 0, 0.2592, 0.5], ["Cl", "4i", 0.1042, 0, 0.413], ["Cl", "4i", 0.3841, 0, 0.5529], ["Cl", "8j", 0.113, 0.2257, 0.9005]], "relaxed_in": "r²SCAN+rVV10", "starting_structure": "a calculated one from the Alexandria database"}, "values": {"refractive_index_at_long_wavelengths": 1.69, "electronic_permittivity": 2.87, "refractive_index_at_589_nm": 1.73, "birefringence_at_long_wavelengths": 0.008, "birefringence_at_589_nm": 0.009, "abbe_number": 32, "onset_of_direct_absorption_at_1_per_μm_eV": 5.58, "onset_above_band_gap_eV": 0.23, "onset_of_direct_absorption_at_10_per_μm_eV": 5.89, "direct_absorption_at_589_nm_per_μm": 0, "efficiency_of_an_ideal_solar_cell_0.5_μm_thick_by_direct_absorption_percent": 0.0}, "ground_state": {"method": "r²SCAN+rVV10", "program": "dft", "energy_above_hull_meV_per_atom": 99, "magnetic_order": "none"}, "notes_on_the_results": {"notes": ["Every transition is moved up by 0.57 eV, which makes the least direct gap 5.52 eV, as in HSE06. The band gap in HSE06 is 5.35 eV, and without phonons nothing is absorbed between the two.", "The transition across r²SCAN+rVV10's least direct gap, at the zone-boundary point k = (1, 0, 0), is allowed: its Kane energy 2|p|²/m is 1.89 eV, as a mean over polarisations. That is summed over the 2 transitions within about 0.03 eV of the lowest.", "Some polarisation reaches 1 per μm at 5.53 eV, and at 5.82 eV all of them do, a spread of 0.28 eV. The first polarisation lies perpendicular to the bc plane and the last along b, 90° apart.", "Up to 13 eV, the mean ε₂, smoothed by 0.1 eV, has peaks of 4.1 at 7.5 eV and 3.4 at 9.9 eV.", "Spin–orbit coupling, which is left out, narrows the least direct gap by 0.30 eV, and may move the onsets by as much."]}, "run_times": {"this_property": ["HSE06 single point with band energies (13 atoms, 16 k-points, bands at 5 k-points): 27 s on 16 vCPUs (Intel Xeon).", "r²SCAN+rVV10 single point with independent-particle optics (13 atoms, 48 k-points, 24-point k-mesh for the optics, 149 bands, k·p interpolation between the k-points): 1.9 min on 4 vCPUs (Intel Xeon).", "r²SCAN+rVV10 single point with independent-particle optics (13 atoms, 48 k-points, 1 k-point for the optics, 57 empty bands): 49 s on 4 vCPUs (Intel Xeon).", "Together these used 18 vCPU-minutes."]}}